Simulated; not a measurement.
{"formula": "CrTiF5", "space_group": "C2/m", "property": "lattice thermal conductivity", "of": {"temperature_K": 300}, "method": {"name": "harmonic phonons by finite displacements in r²SCAN+U", "program": "Our DFT code for the forces and phonopy 4.13 for the interpolation, with our own scripts for the force constants and sums", "known_error": "In our tests of r²SCAN, 11 of 136 crystals with a measured structure had an imaginary mode, and in 7 crystals whose lowest mode was at 20i to 73i cm⁻¹, VASP's lay within 9 cm⁻¹ of it."}, "notes": ["Wavevectors q are in the reciprocal axes of the conventional cell.", "The remaining notes are on the crystal's structure and ground state.", "In our tests on five chlorides and bromides, the gap in r²SCAN with a U was up to 1.5 eV too narrow. We have tested no fluoride, whose gap may be several eV too narrow.", "r²SCAN+U can choose the wrong magnetic order, or give one to a crystal that really has none.", "With a U, an order of the d orbitals can distort a crystal far more than it really does."], "caution": "Some of these results are doubtful; see the notes after them.", "values": {"conductivity_W_per_m_K": null}, "structure": {"cell": {"a": 7.239, "b": 7.772, "c": 3.964, "beta": 114.96}, "sites": [["Cr", "2a", 0, 0, 0], ["Ti", "2b", 0, 0.5, 0], ["F", "2d", 0, 0.5, 0.5], ["F", "4g", 0, 0.2527, 0], ["F", "4i", 0.1942, 0, 0.768]], "relaxed_in": "r²SCAN+U (U = 1 eV on Cr and 1.4 eV on Ti)", "starting_structure": "a calculated one from the Alexandria database"}, "ground_state": {"method": "r²SCAN+U", "program": "our DFT code", "energy_above_hull_meV_per_atom": 17, "magnetic_order": "antiferromagnetic"}, "notes_on_the_results": {"notes": ["No conductivity was calculated, since the Boltzmann equation needs every phonon to be real.", "There are imaginary modes at 4 of the 6 wavevectors that were calculated. The lowest calculated mode is 51i cm⁻¹ at q = (1/2, 1/2, 1/2). It has 79% of its kinetic energy on F and 21% on Cr. F moves furthest. So the crystal would distort at 0 K, unless zero-point motion prevents it. Heat can make such a structure stable, which harmonic phonons can't show.", "Its d or f orbitals are ordered, and how its modes split depends on which of their states the search found.", "The remaining notes are on the crystal's structure and ground state.", "The crystal's relaxation began in space group Immm with 7 atoms in the primitive cell, and didn't keep that symmetry.", "The lowest calculated mixture of competing phases rests on the fitted energy of Cr, with which that metal's compounds are usually off by 0.1 eV for each of its atoms, and seldom by over 0.3. Alloys and other metal-rich compounds of Cr are left out in r²SCAN+U, and one of them might lower the mixture."]}, "run_times": {"this_property": ["Our DFT code, r²SCAN+U single point, 71 runs (spin-polarised): from 17 s (14 atoms, 128 k-points) to 1.9 min (28 atoms, 64 k-points) on 16 vCPUs (Intel Xeon), summing to 62 min.", "Our DFT code, PBEsol+U single point, 4 runs (14 atoms, spin-polarised): from 9 s (32 k-points, light settings) to 13 s (48 k-points) on 4 vCPUs (Intel Xeon), summing to 45 s.", "Our DFT code, PBEsol+U single point (14 atoms, 192 k-points, spin-polarised): 19 s on 16 vCPUs (Intel Xeon).", "Our DFT code, PBEsol+U search for the lowest filling of the orbitals, 2 runs (14 atoms, 12 k-points, spin-polarised, light settings): 5 to 46 s each on 4 vCPUs (Intel Xeon).", "Our DFT code, PBEsol+U relaxation (14 atoms, 48 k-points, spin-polarised, 6 steps): 13 s on 16 vCPUs (Intel Xeon).", "Our DFT code, PBEsol+U single point with band energies, 2 runs (14 atoms, 192 k-points, spin-polarised): 13 s (bands at 33 k-points) and 24 s (bands at 108 k-points) on 16 vCPUs (Intel Xeon).", "Our DFT code, PBEsol+U DFPT permittivity and Born charges with their ground state (14 atoms, 100 k-points, further k-points of its own for the field's response, spin-polarised): 92 s on 16 vCPUs (Intel Xeon).", "phonopy, phonon spectrum and thermal properties from given force constants (7 atoms): 3 s on 4 vCPUs (AMD EPYC).", "phonopy, phonon density of states from given force constants (7 atoms): 2 s on 4 vCPUs (AMD EPYC).", "Together these used 17 vCPU-hours."]}}